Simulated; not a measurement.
{"formula": "Ag2OF", "space_group": "Imma", "property": "electric field gradients and quadrupole couplings", "method": {"name": "r²SCAN", "program": "dft", "known_error": "In our tests on 74 crystals, none a known magnet or with a U, 83 quadrupole couplings lay typically 10% from the measured ones, but small ones can be far off, and in four salts with nearly degenerate d orbitals Fe's Mössbauer splittings were mostly 1.6 to 3 times too large."}, "notes": ["The gradients are for atoms at rest. Vzz is the tensor's principal value of largest size. A coupling is the size of eQVzz/h, for the isotope's tabulated quadrupole moment Q (Stone, IAEA, INDC(NDS)-0833, 2021). A site's number counts its element's sites in the structure's order.", "The gradients are those of the magnetic state, whose order, uneven filling of the orbitals or slight distortion can give a site a gradient or an asymmetry that the structure's symmetry forbids. Where it makes a site's atoms differ, the largest is given. An NQR line leaves out the hyperfine field of that order, which would split it.", "The remaining notes are on the crystal's structure and ground state.", "Without a U, r²SCAN can turn an insulating oxide or halide with moments into a metal.", "r²SCAN can give a metal moments that are too large, or that the real one lacks, and can choose the wrong order."], "caution": "Some of these results are doubtful; see the notes after them.", "values": {"sites": {"Ag1": {"Vzz_1e21_V_per_m2": 4.04, "asymmetry": 0.88}, "Ag2": {"Vzz_1e21_V_per_m2": 8.13, "asymmetry": 0.58}, "O": {"Vzz_1e21_V_per_m2": 5.81, "asymmetry": 0.94, "Vzz_axis": "towards a neighbouring Ag", "isotope": "17O", "quadrupole_coupling_size_MHz": 3.59, "highest_NQR_line_MHz": 0.961}, "F": {"Vzz_1e21_V_per_m2": 6.04, "asymmetry": 0.92}}}, "structure": {"cell": {"a": 4.319, "b": 4.793, "c": 10.802}, "sites": [["Ag", "4e", 0, 0.25, 0.1415], ["Ag", "4e", 0, 0.25, 0.6567], ["O", "4e", 0, 0.25, 0.3399], ["F", "4e", 0, 0.25, 0.9418]], "relaxed_in": "r²SCAN", "starting_structure": "a calculated one from the Alexandria database"}, "ground_state": {"method": "r²SCAN", "program": "dft", "energy_above_hull_meV_per_atom": 73, "magnetic_order": "antiferromagnetic"}, "notes_on_the_results": {"notes": ["By Löwdin's projections, O's p orbital along the axis of Vzz holds 1.56 electrons, and the two across it 1.71 each on average. These counts move charge from anions to cations, so they compare only between sites with like neighbours, and to about 0.03 electron. In our tests an imbalance of under 0.2 electron followed the gradient poorly.", "At Ag1, Ag2 and F, a coarser mesh of k-points may change the gradient by up to a quarter, or by 0.04 × 10²¹ V/m² where it is small.", "Where the asymmetry is near 1, Vzz's sign and axis say little.", "The remaining notes are on the crystal's structure and ground state.", "In its magnetic order, a distortion strains the crystal by up to 0.2% and shifts atoms by up to 0.01 Å, which is averaged out in the structure that is given."]}, "run_times": {"this_property": ["r²SCAN single point with electric field gradients, 2 runs (16 atoms, spin-polarised): 63 s (448 k-points) and 1.8 min (900 k-points) on 16 vCPUs (AMD EPYC).", "r²SCAN single point (16 atoms, 432 k-points, spin-polarised): 1.8 min on 16 vCPUs (Intel Xeon).", "Together these used 75 vCPU-minutes."]}}